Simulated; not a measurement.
{"formula": "CoI2", "space_group": "P-3m1", "property": "the band gap in LAK, TASK, mTASK or HLE17, semilocal stand-ins for a hybrid", "method": {"name": "a meta-GGA made for gaps, starting from the crystal as relaxed in r²SCAN+U+rVV10 (U = 2.3 eV on Co)", "program": "VASP 6.6.1", "settings": {"functional": "TASK"}, "run_in": "TASK", "in_general": "Each meta-GGA is self-consistent on the ground state's structure and magnetic order, without spin–orbit coupling. In our tests against measured gaps, mean errors for s–p semiconductors and wide-gap insulators were: TASK +0.1 and −0.5 eV, mTASK +0.4 and +0.5, LAK −0.2 and −2.4, HLE17 −0.3 and −1.7, and r²SCAN −0.6 and −2.5. All were low for oxides with empty d shells, and TASK averaged −0.7 in oxides and fluorides. VASP gives the levels, and our own scripts find the band edges. Any check in GPAW calls Libxc through a wrapper of our own for LAK and HLE17, and makes some of its PAW files afresh."}, "structure": {"cell": {"a": 4.039, "c": 6.642}, "sites": [["Co", "1a", 0, 0, 0], ["I", "2d", "1/3", "2/3", 0.2357]], "relaxed_in": "r²SCAN+U+rVV10 (U = 2.3 eV on Co)", "starting_structure": "a calculated one from the Materials Project"}, "values": {"band_gap_in_TASK_in_eV": 1.22, "excess_of_the_least_direct_gap_over_the_band_gap_in_TASK_in_eV": 0.04}, "notes_on_the_results": {"notes": ["Band gap in TASK, by VASP, on the structure and in the magnetic order that r²SCAN+U+rVV10 gave: 1.22 eV, indirect. The least direct gap is 1.26 eV. That is in the zone of the magnetic cell, which is twice as large as the crystal's primitive cell and folds its bands. It has no U, but was started by a run in r²SCAN with one, in the ground state's filling of the d orbitals, and kept that filling.", "Band gap in r²SCAN+U+rVV10 itself, by our DFT code in the ground state: 2.00 eV, indirect.", "Moments within atomic spheres in TASK: Co 2.59 μB (r²SCAN+U+rVV10 has 2.62)."]}, "run_times": {"this_calculation": ["VASP, TASK ground state and band-edge search, including its r²SCAN+U start (6 atoms, 72 k-points, spin-polarised): 6.0 min on 16 vCPUs (Intel Xeon)."]}}